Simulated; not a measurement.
{"formula": "BeCdSn2As4", "space_group": "I-4", "property": "point defect", "of": {"defect": "Cd vacancy"}, "method": {"name": "r²SCAN+rVV10 supercell at one k-point, searched from several starting structures in PBEsol, corrected for its size, and set against HSE06's band edges", "program": "VASP 6.6.1, with our DFT code for the band edges and the permittivity, and pydefect 0.10.1 for the correction"}, "notes": ["At a charge of 0 or above, the vacancy's holes can bond the anions around it in many ways. So further starting structures brought those anions together, or moved one towards the empty site. The most promising new structures, if any, were also relaxed in r²SCAN+rVV10, and count where it finds them clearly lower. A still lower one isn't ruled out.", "The remaining notes are on the crystal's structure and ground state.", "With spin–orbit coupling a gap in r²SCAN+rVV10 is usually too narrow, so it needn't be nearer the real one than the gap without."], "caution": "Some of these results are doubtful; see the notes after them.", "structure": {"cell": {"a": 5.817, "c": 11.733}, "sites": [["Be", "2a", 0, 0, 0], ["Cd", "2c", 0, 0.5, 0.25], ["Sn", "2b", 0, 0, 0.5], ["Sn", "2d", 0, 0.5, 0.75], ["As", "8g", 0.2238, 0.2248, 0.8854]], "relaxed_in": "r²SCAN+rVV10", "starting_structure": "a calculated one from the Open Quantum Materials Database"}, "values": {"host_band_gap_eV": 0.83, "stable_charges": [1, 0, -2], "further_charges_may_be_stable": true, "transition_levels": [{"charges": "+1/0", "above_valence_band_eV": 0.18, "below_conduction_band_eV": 0.65}, {"charges": "0/-2", "above_valence_band_eV": 0.23, "below_conduction_band_eV": 0.6}], "formation_energy_with_fermi_level_at_valence_band_top_eV": {"+1": 1.81, "0": 2.0, "-1": 2.29, "-2": 2.46}, "formation_energy_with_fermi_level_in_mid_gap_eV": 1.62, "growth_for_these_energies": {"favours_the_defect": "most", "chemical_potentials_from_elements_at_0_K_eV": {"Cd": -0.52}, "in_equilibrium_with": ["the phases into which the crystal would decompose, in its place", "solid CdSnAs₂ from the Materials Project", "solid SnAs from the Materials Project", "solid SnAs₃ (structure by analogy)"]}, "opposite_growth": {"chemical_potentials_from_elements_at_0_K_eV": {"Cd": -0.02}, "in_equilibrium_with": ["the phases into which the crystal would decompose, in its place", "elemental Sn", "solid CdSnAs₂ from the Materials Project", "solid Cd₃As₂ from the Materials Project"], "adds_to_formation_energy_eV": 0.5}, "unpaired_electrons": {"+1": 1, "0": 0, "-2": 0}, "capture_of_a_carrier": {"charge_before": 0, "captures": "electron", "zero_phonon_line_eV": 0.54, "relaxation_energy_eV": 1.04, "mean_phonon_energy_meV": null, "huang_rhys_factor": null, "classical_barrier_to_nonradiative_capture_eV": null, "emission_peak_if_radiative_eV": null, "emission_width_at_300_K_eV": null}}, "ground_state": {"method": "r²SCAN+rVV10", "program": "our DFT code", "energy_above_hull_meV_per_atom": 22, "magnetic_order": "none"}, "notes_on_the_results": {"notes": ["Charges from +2 to −2 were calculated, in a supercell of 48 atoms whose images lie 10.9 Å apart. There, at one mean-value k-point, away from Γ, VASP relaxed 19 defect structures with PBEsol, and then, with r²SCAN+rVV10, the best at each charge that the defect held. A relaxation stops, often at its first step in the second functional, once it is predicted to gain under 4 meV more in the first or 8 meV in the second, and that gain is counted. One that runs out of steps may have up to 50 meV left. The size correction (after Kumagai and Oba) uses a static permittivity of 13.9 to 14.1 by axis, from our DFT code's perturbation theory with r²SCAN. That functional gives this crystal a direct gap of only 0.51 eV, so the permittivity is a rough one, from a coarse k-mesh that avoids the points of high symmetry.", "Aligned by the mean electrostatic potential, HSE06's valence-band top lies 0.17 eV below r²SCAN+rVV10's, and its conduction-band bottom 0.19 eV above r²SCAN+rVV10's, whose gap is 0.48 eV with the supercell's settings. These values leave out spin–orbit coupling, which narrows the ground state's gap by 0.10 eV. Unless it is said below, a deep level stays put while those edges move, so its depth changes by that edge's shift.", "The level (0/−2) takes more than one electron at once, but there the charge −1 lies 0.06 eV higher, so near that a negative U isn't shown.", "At a charge of −2, its 4 nearest As (at first 2.61 Å away) move about 0.3 Å inwards. At a charge of 0, one As atom nearby moves 2.4 Å, into the empty site, and then has 3 As at 2.53 to 2.59 Å. At a charge of +1, with one unpaired electron and 38% of the atoms' spin on two Sn, one As atom nearby moves 2.5 Å, into the empty site, and then has 3 As at 2.52 to 2.54 Å.", "These energies put the crystal 22 meV per atom above its competing phases of other formulas, which is within the functional's error, so it is taken as level with them, which narrows the chemical potentials' range or fixes them.", "At a charge of 0 the defect can capture an electron from the conduction-band bottom, which frees 0.54 eV. The atoms then rearrange, by 20.9 amu^½ Å in mass-weighted distance, and give 1.04 eV to phonons, which is more than that, so it gives off no light. An atom moves by 1.5 Å or more, so that distance is too long if a like site lies nearer. By the forces that set off that motion, the phonons' mean energy is 4 meV, and so the Huang–Rhys factor is 237. The two states' parabolas cross 0.06 eV up, which is the classical barrier to capture without light. Any error in HSE06's gap passes into these energies. This capture is at the level (0/−1), 0.29 eV above the valence-band top and 0.54 eV below the conduction-band bottom. That isn't among the levels above, since the state at a charge of −1 misses being stable by 0.06 eV where it comes nearest. In that state, with one unpaired electron and 45% of the atoms' spin on two As, its 4 nearest As (at first 2.61 Å away) move about 0.3 Å inwards. One pair of parabolas doesn't describe so long a move, so the phonons' energy, the Huang–Rhys factor and the barrier can't be trusted. In our tests in GaN, this method's emission peaks were 0.15 to 0.9 eV too low.", "These numbers aren't settled, and are only for information. With the Fermi level at the valence-band top, the formation energy came out at 2.21 eV at a charge of +2.", "At a charge of 0 and +1 it has in effect become As on Cd's site beside a vacancy of As. No barrier to that change was calculated, so a plain vacancy may persist, with other levels. Only the nearest neighbours are listed, so longer bonds may be left out.", "The remaining notes are on the crystal's structure and ground state.", "In r²SCAN+rVV10, a gap as narrow as this crystal's is often half the real one, or less."], "on_the_method": {"known_error": "This sort of defect wasn't checked systematically, but donors' levels deeper than 0.1 eV were 0.4 eV from measured ones on average, and anion vacancies' 0.6 eV; formation energies were 0.5 eV off for Schottky and Frenkel pairs, nearly all in halides, and a like calculation of neutral oxygen vacancies was 0.8 eV off."}}, "run_times": {"this_property": ["Our DFT code, r²SCAN single point, 2 runs (8 atoms): 9 s (4×4×4 k-mesh) and 15 s (200 k-points) on 4 vCPUs (AMD EPYC).", "Our DFT code, r²SCAN single point with band energies, 2 runs (8 atoms, 128 k-points): 10 s (bands at 3 k-points) and 24 s (bands at 97 k-points) on 4 vCPUs (AMD EPYC).", "Our DFT code, HSE06 single point with band energies (8 atoms, 75 k-points, bands at 1 k-point): 44 s on 16 vCPUs (AMD EPYC).", "Our DFT code, r²SCAN single point with band energies (8 atoms, 5×5×5 k-mesh, bands at 4 k-points): 15 s on 4 vCPUs (AMD EPYC).", "Our DFT code, r²SCAN DFPT permittivity and Born charges with their ground state (8 atoms, 4×4×4 k-mesh): 3.2 min on 16 vCPUs (AMD EPYC).", "Our DFT code, r²SCAN DFPT Γ-point phonons with their ground state (8 atoms, 4×4×4 k-mesh): 11 min on 16 vCPUs (AMD EPYC).", "pydefect, finite-size charge corrections, 19 runs: 2 to 4 s each on 4 vCPUs, summing to 50 s.", "Its runs, timed or not, include those on the perfect crystal, and any on an element, but not those behind its hull of competing phases."]}}